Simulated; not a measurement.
{"formula": "SiC", "space_group": "P6_3mc", "property": "core-level shift in X-ray photoemission", "of": {"line": "C 1s", "reference": "graphite, in space group 194"}, "method": {"name": "r²SCAN without spin–orbit coupling, with a core electron taken out of one atom in a supercell of 108 atoms, and the valence electrons relaxed (ΔSCF). Our own script subtracts the reference crystal's result", "program": "VASP 6.6.1, with our DFT code and pydefect 0.10.1 for a charged supercell's images", "known_error": "In our tests on 31 lines of mostly covalent crystals with a gap and no oxygen or halogen, it missed the measured shifts by 0.3 eV on average, usually too high, and by about 0.9 in diamond, AlN and ZnS, while in ionic oxides most shifts were about 1 eV too high."}, "notes": ["The hole leaves the supercell charged. The screening part includes a correction of +0.27 eV for its periodic images, with the electrons' permittivity of 6.5 to 6.7 that our DFT code gives in r²SCAN.", "Counted from the valence band's top, as the known error's measurements of such crystals are too, a shift tells as much of that top as of the atom's charge. Counted from the Fermi level, as most spectra are, the line would lie higher by up to that top's real distance from the conduction band. The top is r²SCAN's, whose error differs between kinds of state, so a small shift between two crystals with unlike tops may be the functional's.", "The sites of C are numbered as the structure lists them, and a value without a site is the mean over its atoms.", "A positive shift is a higher binding energy than the reference's. The initial-state part is from the level's depth in the ground state, and the screening part is positive where the hole is screened less well than in the reference. Satellites, vibrations and surfaces are left out.", "The level's depth is from the crystal's own cell, and the screening part from two runs of the supercell with the same settings, with the hole and without. There the hole's atom is a species of its own, and the others may have softer PAW files.", "The reference was calculated at its measured structure.", "The remaining notes are on the crystal's structure and ground state.", "The gap in r²SCAN is typically 20 to 30% too narrow, by our tests."], "caution": "The crystal's structure or ground state is in some doubt; see the notes after the results.", "values": {"binding_energy_from_the_valence_band_top_eV": 281.58, "binding_energy_shift_eV": -2.82, "initial_state_part_eV": -2.68, "screening_part_eV": -0.13, "binding_energy_from_the_valence_band_top_by_site_eV": {"C1": 281.56, "C2": 281.62, "C3": 281.57}, "binding_energy_shift_by_site_eV": {"C1": -2.84, "C2": -2.78, "C3": -2.83}, "initial_state_part_by_site_eV": {"C1": -2.72, "C2": -2.63, "C3": -2.7}, "screening_part_by_site_eV": {"C1": -0.13, "C2": -0.14, "C3": -0.13}, "counted_from": "the valence band's top", "reference_counted_from": "the Fermi level"}, "structure": {"cell": {"a": 3.078, "c": 15.106}, "sites": [["Si", "2a", 0, 0, 0], ["Si", "2b", "1/3", "2/3", 0.1668], ["Si", "2b", "1/3", "2/3", 0.8333], ["C", "2a", 0, 0, 0.3746], ["C", "2b", "1/3", "2/3", 0.0418], ["C", "2b", "1/3", "2/3", 0.7083]], "relaxed_in": "r²SCAN", "starting_structure": "a measured one from the Crystallography Open Database"}, "ground_state": {"method": "r²SCAN", "program": "our DFT code", "energy_above_hull_meV_per_atom": 0, "magnetic_order": "none"}, "notes_on_the_results": {"notes": ["The remaining notes are on the crystal's structure and ground state.", "One structure of this formula that might lie lower, SiC (a second form in space group R3m, with 98 atoms in its primitive cell), went uncalculated, so the energy above the hull may be too low."]}, "run_times": {"this_property": ["Our DFT code, r²SCAN DFPT permittivity and Born charges with their ground state (12 atoms, 200 k-points, 200-point k-mesh for the density and further k-points of its own for the field's response): 7 s on 16 vCPUs (AMD EPYC).", "pydefect, image-charge correction: 1 s on 4 vCPUs (Intel Xeon).", "Its runs, timed or not, include those on its reference."]}}